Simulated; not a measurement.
{"formula": "MgGaAlTe3Se", "space_group": "P1", "property": "refractive index and optical absorption", "method": {"name": "r²SCAN+rVV10 by independent particles, moved to HSE06's gap, without excitons, local fields, phonons or spin–orbit coupling", "program": "dft", "known_error": "In our tests on 54 crystals with direct gaps over 1.2 eV, it missed the refractive index measured below the gap by 3% on average, while Abbe numbers were about a quarter too high, and absorption near the edge was often only half the measured."}, "notes": ["If p, d or f levels of Te form a band edge, spin–orbit coupling mixes them, which can shrink the spread between polarisations.", "The onsets share the error of HSE06's gap. In our tests on 150 semiconductors to which it gave 1 to 4 eV, HSE06 missed the measured gap by 0.3 eV on average, and was up to about 1 eV too narrow in ionic ones.", "Coordinates of k are in the reciprocal axes of the conventional cell.", "The remaining notes are on the crystal's structure and ground state.", "The gap in r²SCAN+rVV10 is typically 20 to 30% too narrow, by our tests.", "With spin–orbit coupling a gap in r²SCAN+rVV10 is usually too narrow, so it needn't be nearer the real one than the gap without."], "caution": "Some of these results are doubtful; see the notes after them.", "structure": {"cell": {"a": 6.045, "b": 6.12, "c": 7.111, "alpha": 115.19, "beta": 113.92, "gamma": 90.94}, "sites": [["Mg", "1a", 0, 0, 0], ["Ga", "1a", 0.4735, 0.4727, 0.9912], ["Al", "1a", 0.2389, 0.712, 0.4775], ["Te", "1a", 0.0914, 0.5681, 0.7147], ["Te", "1a", 0.5966, 0.1132, 0.7126], ["Te", "1a", 0.8517, 0.858, 0.2654], ["Se", "1a", 0.377, 0.3757, 0.2534]], "relaxed_in": "r²SCAN+rVV10", "starting_structure": "a calculated one from the Open Quantum Materials Database"}, "values": {"refractive_index_at_long_wavelengths": 2.6, "electronic_permittivity": 6.78, "refractive_index_at_589_nm": 2.85, "refractive_index_at_589_nm_by_polarisation": {"at 22° from b": 2.81, "nearly perpendicular to the bc plane": 2.84, "at 47° from c": 2.91}, "birefringence_at_long_wavelengths": 0.053, "birefringence_at_589_nm": 0.106, "abbe_number": null, "onset_of_direct_absorption_at_1_per_μm_eV": 2.67, "onset_above_band_gap_eV": 0.28, "onset_of_direct_absorption_at_10_per_μm_eV": 2.97, "direct_absorption_at_589_nm_per_μm": 0, "efficiency_of_an_ideal_solar_cell_0.5_μm_thick_by_direct_absorption_percent": 8.5}, "ground_state": {"method": "r²SCAN+rVV10", "program": "dft", "energy_above_hull_meV_per_atom": 27, "magnetic_order": "none"}, "notes_on_the_results": {"notes": ["Every transition is moved up by 0.42 eV, which makes the least direct gap 2.58 eV, as in HSE06. The band gap in HSE06 is 2.39 eV, and without phonons nothing is absorbed between the two.", "The transition across r²SCAN+rVV10's least direct gap, at the zone-boundary point k = (0.5, 0.5, −0.5), is allowed: its Kane energy 2|p|²/m is 1.34 eV, as a mean over polarisations.", "Some polarisation reaches 1 per μm at 2.61 eV, and at 2.84 eV all of them do, a spread of 0.23 eV. The first polarisation lies at 40° from c and the last at 53° from b, 88° apart.", "Up to 10 eV, the mean ε₂, smoothed, has a peak of 13 at 5.5 eV.", "The mean index rises by 0.2805 from 656 to 486 nm, for an Abbe number of 6.6, which doesn't count, since the crystal absorbs at or near those wavelengths.", "Sunlight (AM1.5G) offers 7.7 mA/cm² above the band gap of 2.39 eV, of which a film 500 nm thick on a mirror, with no reflection at its front, absorbs 4.5 by direct transitions. With only the radiative loss of a perfect absorber with that gap, a film's efficiency would be 8.5%.", "Spin–orbit coupling, which is left out, narrows the least direct gap by 0.23 eV, and may move the onsets by as much."]}, "run_times": {"this_property": ["HSE06 single point with band energies (7 atoms, 48 k-points, bands at 6 k-points): 34 s on 16 vCPUs (AMD EPYC).", "r²SCAN+rVV10 single point with independent-particle optics, 2 runs (7 atoms, 100 k-points): 49 s (1 k-point for the optics, 14 empty bands) and 4.8 min (38 empty bands) on 4 vCPUs (AMD EPYC).", "Together these used 31 vCPU-minutes."]}}